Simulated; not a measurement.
{"formula": "Ba2ScWO6", "space_group": "R-3m", "property": "refractive index and optical absorption", "method": {"name": "r²SCAN+U by independent particles, moved to HSE06's gap, without excitons, local fields, phonons or spin–orbit coupling", "program": "dft", "known_error": "We have no test on magnets, and in our tests on 54 other crystals with direct gaps over 1.2 eV, it missed the refractive index measured below the gap by 3% on average."}, "notes": ["Those differ slightly, which adds to the error of any difference between the runs, and can by itself fail a check.", "In a magnet one shift for all transitions is crude, and those within an ion's own shell, which colour many such crystals, are missing. If p, d or f levels of W form a band edge, spin–orbit coupling mixes them, which can brighten a weak or forbidden transition, though not one that parity forbids.", "Spin–orbit coupling, which is left out, may change the gap and this spectrum.", "The onsets share the error of HSE06's gap. In our one test on a magnet of a 4d or 5d metal HSE06's gap was about 2 eV wider than the measured one, and in 44 magnetic insulators of 3d metals it missed by 0.7 eV on average.", "The remaining notes are on the crystal's structure and ground state.", "The gap in r²SCAN+U may be too narrow, but a U on Mo or W can also open a gap in a crystal that is really a metal.", "The magnetic orders were compared without spin–orbit coupling, which is strong on W, and can change which is lowest.", "r²SCAN+U can choose the wrong magnetic order, or give one to a crystal that really has none.", "A U can give moments to a compound with one d electron that really has none, as it does the metal SrVO₃, and VO₂, whose ions really pair.", "With a U, an order of the d orbitals can distort a crystal far more than it really does."], "caution": "Some of these results are doubtful; see the notes after them.", "structure": {"cell": {"a": 5.835, "c": 14.033}, "sites": [["Ba", "6c", 0, 0, 0.2511], ["Sc", "3a", 0, 0, 0], ["W", "3b", 0, 0, 0.5], ["O", "18h", 0.1625, 0.8375, 0.5793]], "relaxed_in": "r²SCAN+U (U = 3 eV on W)", "starting_structure": "a calculated one, made by putting other elements into a structure from the Materials Project or the Crystallography Open Database and relaxing it with the learned potential PET-OMat"}, "values": {"refractive_index_at_long_wavelengths": 2.42, "electronic_permittivity": 5.84, "refractive_index_at_589_nm": 2.08, "refractive_index_at_589_nm_by_polarisation": {"across c": 2.07, "along c": 2.08}, "birefringence_at_long_wavelengths": 0.109, "birefringence_at_589_nm": 0.136, "abbe_number": null, "onset_of_direct_absorption_at_1_per_μm_eV": 1.18, "onset_above_band_gap_eV": 0.58, "onset_of_direct_absorption_at_10_per_μm_eV": 1.3, "direct_absorption_at_589_nm_per_μm": 1.6, "efficiency_of_an_ideal_solar_cell_0.5_μm_thick_by_direct_absorption_percent": 11.1}, "ground_state": {"method": "r²SCAN+U", "program": "dft", "energy_above_hull_meV_per_atom": 14, "magnetic_order": "antiferromagnetic"}, "notes_on_the_results": {"notes": ["Every transition is moved down by 0.08 eV, which makes the least direct gap 1.18 eV, as in HSE06. The band gap in HSE06 is 0.60 eV, and without phonons nothing is absorbed between the two.", "The transition across r²SCAN+U's least direct gap is weak: its Kane energy 2|p|²/m is 0.13 eV, as a mean over polarisations (0.03 across c and 0.33 along c). No transition at that point up to 3.0 eV higher has a mean Kane energy of 1 eV.", "The polarisations' onsets lie close together: their spread, from where one reaches 1 per μm to where all do, is 0.03 eV.", "Up to 8 eV, the mean ε₂, smoothed, has peaks of 4.2 at 1.4 eV, 1.2 at 3.5 eV, 5.2 at 4.9 eV and 4.9 at 6.3 eV.", "Light of 589 nm lies above the direct gap, so the index there is the real part of a complex one, which we haven't tested and which can change fast with the wavelength. The mean index rises by 0.2574 from 656 to 486 nm, for an Abbe number of 4.2, which doesn't count, since the crystal absorbs at or near those wavelengths.", "Sunlight (AM1.5G) offers 62.2 mA/cm² above the band gap of 0.60 eV, of which a film 500 nm thick on a mirror, with no reflection at its front, absorbs 37.8 by direct transitions. With only the radiative loss of a perfect absorber with that gap, a film's efficiency would be 11.1%. With so indirect a gap a real film also absorbs with a phonon's help, as silicon does, and could be far more efficient.", "The order of its spins splits polarisations that the given structure makes alike, so the spread of the onsets is unsure, and the birefringence may owe something to that order.", "HSE06 can hold up moments and open a false gap in a compound of a 4d or 5d metal that is really a metal, as many ruthenates and molybdates are.", "The remaining notes are on the crystal's structure and ground state.", "The crystal's relaxation began in space group I4/mmm with 10 atoms in the primitive cell, and didn't keep that symmetry.", "The lowest calculated mixture of competing phases rests on the fitted energy of W, with which that metal's compounds are usually off by 0.1 eV for each of its atoms, and seldom by over 0.3. Alloys and other metal-rich compounds of W are left out in r²SCAN+U, and one of them might lower the mixture."]}, "run_times": {"this_property": ["HSE06 single point with band energies (20 atoms, 30 k-points, bands at 9 k-points, spin-polarised): 90 s on 16 vCPUs (AMD EPYC).", "PBEsol+U single point, 2 runs (20 atoms, 12 k-points, spin-polarised): 7 to 10 s each on 4 vCPUs (AMD EPYC).", "PBEsol+U search for the lowest filling of the orbitals (20 atoms, 12 k-points, spin-polarised, light settings): 52 s on 4 vCPUs (AMD EPYC).", "HSE06 single point with band energies (20 atoms, 30 k-points, bands at 9 k-points, spin-polarised): 7.3 min on 16 vCPUs (AMD EPYC).", "r²SCAN+U single point with independent-particle optics, 2 runs (20 atoms, 168 k-points, spin-polarised): 78 s (1 k-point for the optics, 66 empty bands) and 40 min (100 empty bands) on 16 vCPUs (AMD EPYC).", "Together these used 13 vCPU-hours."]}}